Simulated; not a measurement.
{"formula": "Al2Se2BrCl", "space_group": "Cm", "property": "spin–orbit splittings at the band edges", "method": {"name": "r²SCAN with spin–orbit coupling", "program": "dft", "known_error": "In our tests on 11 semiconductors with no atom heavier than tellurium, r²SCAN's split-off energies were typically 5% under the measured ones (in Carrier and Wei, arXiv:cond-mat/0403409), while its gaps are usually too narrow, and its spin splittings have had only one test against measurement (Sakano et al., arXiv:1205.3005)."}, "notes": ["The bands, and so the gap, were made self-consistent with spin–orbit coupling, with no atom moved.", "Coordinates of k are in the reciprocal axes of the conventional cell.", "The remaining notes are on the crystal's structure and ground state.", "The gap in r²SCAN+rVV10 is typically 20 to 30% too narrow, by our tests."], "structure": {"cell": {"a": 14.298, "b": 3.799, "c": 6.752, "beta": 117.53}, "sites": [["Al", "2a", 0, 0, 0], ["Al", "2a", 0.3521, 0, 0.1012], ["Se", "2a", 0.544, 0, 0.2509], ["Se", "2a", 0.8072, 0, 0.8506], ["Br", "2a", 0.2935, 0, 0.3591], ["Cl", "2a", 0.0571, 0, 0.7634]], "relaxed_in": "r²SCAN+rVV10", "starting_structure": "a calculated one from the Open Quantum Materials Database"}, "values": {"r²SCAN_gap_without_the_coupling_eV": 3.69, "r²SCAN_gap_with_the_coupling_eV": 3.57, "valence_top_at": "Γ", "conduction_bottom_at": "zone-boundary point k = (1, 0, 0)", "valence_spin_splitting_meV": 0, "valence_spin_splitting_coefficient_α_eV_Å": 0.14, "conduction_spin_splitting_meV": 0, "conduction_spin_splitting_coefficient_α_eV_Å": "under 0.05"}, "ground_state": {"method": "r²SCAN+rVV10", "program": "dft", "energy_above_hull_meV_per_atom": 9, "magnetic_order": "none"}, "notes_on_the_results": {"notes": ["Without the coupling, neither edge is a threefold level that lies clear of the other bands, so no split-off energy is given.", "Spins at the valence edge: the band's two branches lie within 1 meV of each other. Near Γ they part by 2αk, with a linear coefficient α of 0.14 eV Å along [0 1 0] and next to nothing across it. The spins keep mostly to one axis, along [1 0 −3]. Their component along it makes up 100% of their squared length, with each direction of k weighted by its splitting squared. Rashba's pattern makes up 49% of the spins' squared length, with the same weights.", "Spins at the conduction edge: the band's two branches lie within 1 meV of each other. Near the zone-boundary point k = (1, 0, 0) they have no splitting that is linear in k, or one with a coefficient under 0.05 eV Å. The fit gives about 0.013, which is too small to be resolved here."]}, "run_times": {"this_property": ["r²SCAN single point, 2 runs (6 atoms): 6 s (60 k-points) and 26 s (240 k-points) on 4 vCPUs (Intel Xeon).", "r²SCAN single point with band energies, 4 runs (6 atoms, 60 k-points): from 14 s (bands at 15 k-points) to 25 s (bands at 112 k-points) on 4 vCPUs (Intel Xeon), summing to 70 s.", "r²SCAN+SOC single point with band energies (6 atoms, 60 k-points, with a search for the band edges over many further k-points): 11 s on 16 vCPUs (AMD EPYC).", "Together these used 9.7 vCPU-minutes."]}}